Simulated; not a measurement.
{"formula": "MgGa3", "space_group": "Pm-3m", "property": "Bader charges", "method": {"name": "r²SCAN, with Bader's analysis of the density", "program": "our DFT code", "known_error": "In our tests on over 100 crystals, our DFT code's and VASP's mean charges of an element differed by 0.01 e in the median, and by about 0.3 e at most, in perchlorates, where our DFT code's match a calculation with all the electrons."}, "notes": ["A Bader charge is not an oxidation state: in a salt it's usually smaller, and in an alloy it also counts how the atoms share the space.", "Our own script averages the atoms' charges, and gives any maximum of the density on a bond between two like atoms of a non-metal or metalloid to those atoms.", "Electrons between the atoms, as in an electride, count as an atom's unless the density has a maximum there."], "values": {"mean_charges_e": {"Mg": 1.58, "Ga": -0.53}, "mean_basin_volumes_Å3": {"Mg": 6.2, "Ga": 21.6}}, "structure": {"cell": {"a": 4.144}, "sites": [["Mg", "1a", 0, 0, 0], ["Ga", "3c", 0, 0.5, 0.5]], "relaxed_in": "r²SCAN", "starting_structure": "a calculated one from the Materials Project"}, "ground_state": {"method": "r²SCAN", "program": "our DFT code", "energy_above_hull_meV_per_atom": 78, "magnetic_order": "none"}, "run_times": {"this_property": ["Our DFT code, r²SCAN single point with Bader charges (4 atoms, 3,456 k-points): 8 s on 4 vCPUs (AMD EPYC)."]}}